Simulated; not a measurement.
{"material": "amorphous SiO₂/largely crystalline HfO₂ with an oxide layer of 75% Ba and 25% Ti", "family": "dipole layers between amorphous silica and largely crystalline hafnia", "design": {"dopant": "Ba", "codopant": "Ti", "share": 25}, "added_cations_1e14_per_cm2": {"Ba": 5.44, "Ti": 1.81}, "method": "Learned potentials made this structure. NEP89 quenched the two films, and PET-MAD relaxed them, and then, with every mass set to 25 u, melted the middle of the stack at 5000 K, held it at 3200 K for 4.5 ps, cooled it to 1400 K in 9 ps and then to 100 K, and relaxed it. r²SCAN at 500 eV (PAW, Γ point, dipole correction) then relaxed it for up to 12 steps, towards 0.12 eV/Å. Atoms tagged 0 stayed where the potentials put them, and those tagged 2 moved as one body. The undoped stacks' and crystalline oxides' values were calculated beforehand in the DFT code, with the same PAW files. A threshold shift is the vacuum step of a blank, which is the same stack with a layer of HfO₂, less this stack's.", "check_against_measurements": "This method missed its check: for six elements, differences between mean shifts were 0.32 V off, where 0.25 was allowed and predicting no change gives 0.44. That supports a large change's direction, and not its size. The other quantities are unchecked. No measured shift was compared for Ba. Measured with Ti alone, in other stacks: about +0.25 V for 1 nm of its oxide (Maeng et al., Applied Physics Letters 96, 082905, 2010).", "limits": "There is no silicon channel, gate metal or fixed charge, and the layer was put at the interface by hand. The potentials have no explicit long-range electrostatics. PET-MAD's energies favour large dipoles more than r²SCAN's do, so it probably exaggerates differences between layers. The slab's free faces can set its gap. The melt's height is fixed by an assumed volume for each oxide, which the added thickness mostly repeats.", "note": "This is one small glass. Its step scatters from glass to glass by 0.6 to 1.2 V, depending on the layer, so only the mean of many is a prediction. A state's shares are as the DFT code divides it among the atoms, and another division would give other shares.", "zero_of_the_shifts": "The blank only adds HfO₂ to HfO₂, which should shift nothing, yet its vacuum step lies 0.26 ± 0.05 V from that of the stack with no layer, for an unknown cause. So the zero of these shifts is unsure by about that much, and those from the blank were mostly more negative than the measured ones.", "threshold_shift_of_all_cells_V": {"mean": -1.033, "standard_error": 0.081, "cells": 127, "mean_from_the_stack_with_no_layer": -0.768}, "r2SCAN": {"vacuum_step_hafnia_less_silica_eV": 0.393, "slab_gap_eV": 3.842, "highest_filled_state_shares": {"O": 0.95, "Si": 0.01, "Hf": 0.04, "Ti": 0.0, "Ba": 0.0}, "lowest_empty_state_shares": {"O": 0.33, "Si": 0.06, "Hf": 0.01, "Ti": 0.56, "Ba": 0.04}, "threshold_shift_V": -2.299, "largest_force_left_eV_per_angstrom": 0.231, "dopants": {"Ba": {"effective_coordination_number": 4.87, "oxygen_bond_angstrom": 2.645, "share_of_its_oxygens_on_Si": 0.5, "share_of_its_oxygens_on_Hf": 0.42}, "Ti": {"effective_coordination_number": 3.84, "oxygen_bond_angstrom": 1.829, "share_of_its_oxygens_on_Si": 0.33, "share_of_its_oxygens_on_Hf": 0.44}}, "Si_O_Si_bridges": 45, "oxygens_on_one_Si": 7, "O_O_bonds": 0}, "structure_from_the_learned_potentials": {"cell_angstrom": [10.5, 10.5, 30.0], "elements": "O O O O O Si O Si O O O O Si O Si O Si O Si O O O O Si O Si Si Si O Si O O O Si O Si Si O Si Si O O Si O O Si O Si O O O O O O O Si Si O O O O Si O O O O O O Si O O Si O Hf O O O O Hf Hf O O Hf O O Hf O O Hf O Hf O O O O O Hf O Hf O O O O O O O Hf O O O Hf Hf Hf O O Hf O Hf Hf O O O Hf Hf Hf O O O O O O Hf Hf Hf O O Hf O O O O O O Hf Ti O Ba O Ba O Ba Ti O O Ba O O O Ba O O Ba", "tags": "000101110101011001100000000101101110000000101101110011000101111110111101122221211211221121212222121122221221211221121212221111222112111211111212111111111111111111", "positions_angstrom": [[1.98, 3.914, 8.183], [7.871, 2.614, 8.301], [5.545, 5.747, 6.805], [4.405, 7.5, 9.992], [4.013, 0.08, 6.225], [9.972, 1.676, 13.889], [3.178, 5.315, 10.162], [2.014, 5.526, 11.239], [9.98, 6.447, 5.423], [9.967, 3.128, 13.122], [4.756, 4.007, 8.573], [2.901, 1.601, 12.494], [0.583, 4.335, 8.913], [6.39, 8.472, 10.812], [2.839, 8.452, 11.913], [0.914, 9.46, 9.163], [7.845, 2.907, 6.686], [2.332, 4.412, 12.42], [1.988, 10.486, 9.802], [8.814, 4.104, 6.165], [8.344, 1.584, 5.851], [6.611, 7.559, 8.482], [1.002, 4.284, 5.77], [5.262, 9.753, 6.841], [1.362, 9.98, 6.649], [8.335, 0.04, 6.373], [10.143, 5.045, 6.264], [9.852, 0.218, 11.187], [5.351, 8.254, 6.218], [8.999, 4.219, 12.372], [9.449, 0.64, 12.728], [2.798, 0.661, 8.477], [1.897, 7.107, 11.675], [3.443, 3.156, 12.543], [9.112, 1.622, 15.206], [9.176, 7.733, 6.062], [5.084, 4.227, 7.003], [10.095, 8.07, 7.358], [2.203, 3.553, 6.595], [0.196, 9.522, 7.714], [6.27, 3.27, 6.435], [4.989, 9.603, 8.428], [2.354, 0.504, 13.59], [9.394, 0.018, 7.628], [8.824, 1.08, 10.24], [4.578, 4.527, 10.126], [2.123, 1.965, 6.29], [5.417, 7.118, 11.417], [4.092, 3.245, 14.048], [4.41, 3.308, 11.223], [6.756, 10.362, 6.712], [8.835, 9.25, 5.444], [2.198, 9.426, 13.096], [3.424, 0.401, 14.821], [10.26, 2.956, 9.086], [2.582, 0.539, 6.877], [6.294, 7.138, 6.935], [2.969, 9.565, 10.705], [7.734, 7.048, 6.254], [5.677, 5.555, 10.761], [8.459, 3.611, 10.885], [7.21, 5.937, 13.83], [9.602, 5.664, 12.22], [4.261, 7.832, 12.435], [0.908, 0.748, 10.799], [10.331, 5.324, 7.866], [0.988, 1.102, 14.195], [0.726, 5.158, 10.286], [8.792, 2.574, 9.663], [7.686, 4.426, 13.375], [3.7, 4.014, 6.187], [5.544, 8.43, 9.39], [5.244, 10.277, 20.508], [1.783, 7.418, 23.049], [5.28, 0.735, 24.577], [0.032, 1.049, 22.75], [5.279, 3.542, 24.514], [3.411, 2.529, 18.908], [8.783, 2.168, 23.044], [5.289, 1.291, 19.02], [8.764, 2.414, 20.916], [1.78, 0.736, 24.572], [3.517, 3.879, 20.419], [7.073, 0.097, 18.852], [5.284, 8.796, 24.523], [5.283, 7.42, 23.053], [3.565, 5.262, 18.857], [3.47, 0.04, 18.709], [3.533, 10.084, 24.148], [1.764, 2.436, 20.919], [0.034, 10.086, 24.146], [8.488, 6.579, 17.142], [3.532, 1.05, 22.756], [8.783, 5.983, 24.574], [5.278, 5.982, 24.576], [7.036, 8.828, 22.571], [1.752, 1.219, 19.314], [0.032, 6.302, 22.754], [8.816, 1.165, 19.341], [8.777, 4.941, 20.675], [1.781, 5.982, 24.57], [3.532, 6.303, 22.754], [1.779, 3.543, 24.509], [7.032, 6.303, 22.761], [8.792, 10.215, 20.728], [3.526, 3.572, 22.559], [0.03, 4.832, 24.139], [1.735, 7.708, 20.839], [0.032, 8.823, 22.568], [0.036, 0.021, 18.861], [0.039, 3.903, 20.405], [3.528, 4.832, 24.14], [5.281, 2.168, 23.047], [5.283, 7.748, 20.94], [7.188, 2.558, 18.818], [7.034, 10.086, 24.152], [3.57, 7.812, 18.998], [1.781, 2.167, 23.041], [7.0, 9.153, 20.426], [1.785, 8.794, 24.518], [8.781, 3.544, 24.513], [0.027, 3.574, 22.556], [1.764, 6.477, 19.055], [5.303, 6.462, 19.288], [0.038, 9.055, 20.414], [5.318, 2.417, 20.748], [7.03, 3.577, 22.561], [7.032, 1.053, 22.763], [8.784, 8.795, 24.526], [1.789, 4.966, 20.6], [0.001, 7.803, 18.83], [7.03, 4.833, 24.145], [7.031, 3.848, 20.419], [3.535, 9.146, 20.456], [8.818, 7.698, 20.876], [8.787, 0.736, 24.574], [8.756, 6.437, 19.201], [1.793, 10.252, 20.696], [5.268, 4.954, 20.727], [5.276, 6.654, 17.21], [5.205, 1.929, 16.788], [3.541, 8.826, 22.567], [0.008, 5.298, 18.86], [8.783, 7.422, 23.054], [4.792, 1.691, 15.02], [8.216, 6.977, 14.566], [8.995, 7.024, 10.256], [6.989, 7.791, 18.99], [7.646, 3.302, 16.231], [6.209, 5.596, 15.092], [3.68, 4.889, 16.308], [6.88, 7.037, 16.306], [0.025, 2.489, 18.935], [9.502, 9.184, 11.161], [3.99, 8.875, 16.667], [6.532, 6.826, 12.647], [6.472, 8.67, 15.821], [6.191, 1.181, 14.231], [10.388, 7.735, 16.102], [1.97, 6.697, 17.0], [6.997, 5.245, 18.92], [7.338, 9.474, 13.436]]}, "structure_after_r2SCAN": {"cell_angstrom": [10.5, 10.5, 30.0], "elements": "O O O O O Si O Si O O O O Si O Si O Si O Si O O O O Si O Si Si Si O Si O O O Si O Si Si O Si Si O O Si O O Si O Si O O O O O O O Si Si O O O O Si O O O O O O Si O O Si O Hf O O O O Hf Hf O O Hf O O Hf O O Hf O Hf O O O O O Hf O Hf O O O O O O O Hf O O O Hf Hf Hf O O Hf O Hf Hf O O O Hf Hf Hf O O O O O O Hf Hf Hf O O Hf O O O O O O Hf Ti O Ba O Ba O Ba Ti O O Ba O O O Ba O O Ba", "tags": "000101110101011001100000000101101110000000101101110011000101111110111101122221211211221121212222121122221221211221121212221111222112111211111212111111111111111111", "positions_angstrom": [[1.98, 3.914, 8.183], [7.871, 2.614, 8.301], [5.545, 5.747, 6.805], [4.384, 7.545, 9.979], [4.013, 0.08, 6.225], [10.029, 1.782, 13.887], [3.163, 5.396, 10.136], [1.984, 5.61, 11.209], [9.98, 6.447, 5.423], [10.052, 3.154, 12.983], [4.756, 4.007, 8.573], [2.831, 1.72, 12.376], [0.583, 4.335, 8.913], [6.374, 8.525, 10.79], [2.821, 8.52, 11.902], [0.914, 9.46, 9.163], [7.845, 2.907, 6.686], [2.331, 4.505, 12.378], [1.972, 10.51, 9.794], [8.814, 4.104, 6.165], [8.344, 1.584, 5.851], [6.611, 7.559, 8.482], [1.002, 4.284, 5.77], [5.262, 9.753, 6.841], [1.362, 9.98, 6.649], [8.335, 0.04, 6.373], [10.143, 5.045, 6.264], [9.85, 0.295, 11.213], [5.351, 8.254, 6.218], [9.11, 4.312, 12.323], [9.536, 0.655, 12.789], [2.798, 0.661, 8.477], [1.866, 7.195, 11.64], [3.428, 3.247, 12.449], [9.202, 1.906, 15.216], [9.176, 7.733, 6.062], [5.084, 4.227, 7.003], [10.095, 8.07, 7.358], [2.203, 3.553, 6.595], [0.196, 9.522, 7.714], [6.27, 3.27, 6.435], [4.989, 9.603, 8.428], [2.384, 0.631, 13.517], [9.394, 0.018, 7.628], [8.789, 1.182, 10.33], [4.556, 4.595, 10.092], [2.123, 1.965, 6.29], [5.392, 7.158, 11.405], [4.158, 3.365, 13.893], [4.388, 3.355, 11.139], [6.756, 10.362, 6.712], [8.835, 9.25, 5.444], [2.195, 9.531, 13.068], [3.553, 0.565, 14.633], [10.26, 2.956, 9.086], [2.582, 0.539, 6.877], [6.294, 7.138, 6.935], [2.975, 9.621, 10.692], [7.734, 7.048, 6.254], [5.664, 5.611, 10.715], [8.484, 3.764, 10.829], [7.391, 6.165, 13.766], [9.843, 5.692, 12.162], [4.229, 7.868, 12.422], [0.891, 0.796, 10.755], [10.331, 5.324, 7.866], [1.052, 1.211, 14.214], [0.74, 5.21, 10.226], [8.78, 2.643, 9.677], [7.843, 4.62, 13.334], [3.7, 4.014, 6.187], [5.546, 8.441, 9.383], [5.159, 10.51, 20.112], [1.669, 7.691, 22.647], [5.167, 1.008, 24.175], [-0.081, 1.321, 22.348], [5.166, 3.815, 24.112], [3.288, 2.785, 18.469], [8.67, 2.441, 22.642], [5.204, 1.515, 18.63], [8.684, 2.661, 20.514], [1.667, 1.008, 24.17], [3.39, 4.088, 20.037], [6.982, 0.307, 18.448], [5.171, 9.068, 24.121], [5.17, 7.692, 22.651], [3.438, 5.491, 18.533], [3.373, 0.268, 18.319], [3.42, 10.356, 23.746], [1.657, 2.68, 20.498], [-0.079, 10.358, 23.744], [8.494, 6.717, 16.789], [3.419, 1.322, 22.354], [8.67, 6.255, 24.172], [5.164, 6.254, 24.174], [6.923, 9.1, 22.169], [1.65, 1.458, 18.888], [-0.081, 6.574, 22.352], [8.716, 1.391, 18.937], [8.669, 5.183, 20.29], [1.668, 6.254, 24.168], [3.419, 6.575, 22.352], [1.665, 3.815, 24.107], [6.918, 6.576, 22.359], [8.682, 10.464, 20.328], [3.412, 3.844, 22.157], [-0.084, 5.104, 23.737], [1.612, 7.976, 20.461], [-0.081, 9.095, 22.166], [-0.06, 0.235, 18.452], [-0.073, 4.115, 20.013], [3.415, 5.105, 23.738], [5.168, 2.44, 22.645], [5.225, 8.006, 20.532], [7.106, 2.787, 18.479], [6.92, 10.358, 23.75], [3.436, 8.031, 18.669], [1.668, 2.44, 22.639], [6.907, 9.376, 19.992], [1.672, 9.066, 24.116], [8.668, 3.816, 24.111], [-0.086, 3.846, 22.154], [1.643, 6.707, 18.71], [5.137, 6.668, 18.971], [-0.062, 9.315, 20.026], [5.188, 2.666, 20.346], [6.917, 3.849, 22.159], [6.919, 1.326, 22.361], [8.671, 9.067, 24.124], [1.658, 5.209, 20.231], [-0.103, 8.016, 18.471], [6.917, 5.105, 23.743], [6.919, 4.089, 20.048], [3.422, 9.423, 20.069], [8.651, 7.965, 20.449], [8.674, 1.009, 24.172], [8.692, 6.65, 18.835], [1.681, 10.518, 20.292], [5.149, 5.184, 20.375], [5.036, 6.831, 16.903], [5.255, 2.139, 16.542], [3.428, 9.098, 22.165], [-0.104, 5.493, 18.466], [8.67, 7.694, 22.652], [4.959, 1.838, 14.794], [8.48, 7.284, 14.124], [9.008, 7.064, 10.313], [6.856, 8.015, 18.439], [7.929, 3.849, 16.215], [6.468, 5.837, 15.072], [3.528, 4.949, 16.068], [6.736, 7.326, 16.385], [-0.086, 2.722, 18.508], [9.472, 9.272, 11.124], [3.747, 8.961, 16.295], [6.505, 6.876, 12.598], [6.356, 8.818, 15.573], [6.323, 1.32, 13.954], [10.31, 8.068, 15.754], [1.87, 6.897, 16.661], [6.871, 5.489, 18.535], [7.312, 9.571, 13.229]]}, "run_times": ["melt and quench of 2 cells with the learned potential PET-MAD, 64 runs (162 atoms): 2,388 to 5,431 s each on 4 vCPUs (AMD EPYC, Intel Xeon).", "r²SCAN relaxation, 127 runs (162 atoms): 102 to 823 s each on 16 vCPUs (AMD EPYC, Intel Xeon).", "HSE06 single point, 4 runs (162 atoms): 502 to 1,070 s each on 16 vCPUs (AMD EPYC, Intel Xeon)."]}